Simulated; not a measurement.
{"subject": "A step of wet etching: the Si–O bond of SiF₃–OAl(OH)₃⁻, attacked in water by H₃O⁺ (hydrolysis), with 3 further water molecules", "context": "The cluster is a free molecule that stands for one site of a silicate of Al, with no lattice to hold it. A metal starts with at most four neighbours here, fewer than it has in many solids, and so may react far more easily than its film. Its levels include its uptake of water, which is taken to be fast, so they aren't like for like with a nonmetal's. It can take up only the case's own few waters, which it shares with any second metal, so it may still have too few. The etchant is met in acid baths. Clusters and etchants are crossed systematically, so this needn't be a workable etch, and one step's rate isn't a film's etch rate.", "cluster_smiles": "[OH][Al-]([OH])([OH])[O:2][Si:1](F)(F)F", "etchant_smiles": "[OH3+:3]", "numbered_atoms": "1 is the centre, 2 leaves it, and 3 or an atom like it attacks. Protons on N, O, S and halogens are free to move, so the names are of the starting forms.", "total_charge": 0, "method": {"search": "A learned potential (OrbMol-v2), with a correction for the solvent that we fitted to DFT, searched at random for the complexes, intermediates and saddles, with protons passing directly or by way of the other molecules. It kept only paths on which the named etchant breaks the named bond, though a water may bind the centre too, and which leave the cluster's other bonds whole. So an attack by another of the molecules, on another bond or on a capping group may be faster. It also left out structures with a further bridge to a metal, which can be much lower. Most of that search ran on a quicker network that we taught to copy the potential, which then refined the lowest. A second search tried more of the waters on each metal, and other ways of sharing them and their protons, at the minima and saddles of the likelier paths, and a third did so again at those that then seemed to decide the barrier. DFT converged those that seemed clearly lower, and ωB97M-V chose among them. B3LYP-D4 binds each of a metal's ligands about 10 kJ/mol more weakly than ωB97M-V. That, and its liking for H₃O⁺, were then allowed for in choosing those forms, the paths and the side wells. All structures are closed shells, so no path by way of radicals, or of the solid's own electrons and holes, was searched.", "structures_and_vibrations": "B3LYP-D4 in PySCF, in a C-PCM continuum of water with SMD's radii (but at least 2 Å for metals), then converged the lowest candidates, followed each saddle downhill to both its ends by relaxations in short steps, and gave the vibrations, by differences of its forces. Its basis is def2-SVP on H to F, and def2-TZVP on heavier atoms without the main groups' f functions, with diffuse functions on N, chalcogens and halogens. Every structure, vibration and energy here is from DFT or beyond. ", "energies": "Final energies are single points by PySCF, in the def2-TZVPD basis with density fitting, in SMD's continuum of water at 25 °C, with SMD18's radii for Br and I and at least 2 Å for each metal. Elements past Kr have def2's scalar-relativistic core potentials, and there is no other relativity, no spin–orbit coupling and no counterpoise correction. The second continuum is C-PCM, with 1.2 times the van der Waals radii (1.32 Å for H, and at least 2.4 Å for metals) and no surface tensions. The values in a vacuum are on the same structures. There most ions with two or more negative charges don't bind their last electrons, which only the basis holds in. CCSD(T) is a composite estimate of its basis limit in a vacuum, with ωB97M-V's solvation energy added: Hartree–Fock in quadruple zeta, MP2's correlation extrapolated from triple and quadruple zeta (both by PySCF), and Psi4's DLPNO-CCSD(T) less its local MP2 in triple zeta, with its normal cut-offs, but for a tight one on pairs and looser ones on triples. The bases are jun-cc-pV(n+d)Z for H, B to F and Al to Cl, cc-pwCVnZ for the d block, and aug-cc-pwCVnZ less its highest diffuse shell for the heavier p block, with core potentials from Cu on. The d block's outer cores and the heavier p block's d shells are correlated, and other cores are frozen. On 14 small reactions of ours, the local approximation was 0.014 eV (0.6% of their mean size) from canonical CCSD(T) on average, and at most 0.04 eV (3%), and bound every complex a little too weakly.", "charges_and_bond_orders": "Charges, Wiberg's bond orders (both in intrinsic atomic orbitals) and frontier levels are ωB97M-V's in SMD. Atoms are numbered by their lines in that point's own structure, and angles are in degrees.", "free_energies": "A free energy adds to each method's energy the zero-point and thermal terms of a rigid rotor and harmonic oscillator, with Grimme's free-rotor entropy for soft modes, at 1 mol/L. Each state is the lowest arrangement that was found for it, with no symmetry number or entropy of conformers, so values are for one bond. Changes of conformer and of hydrogen bonds, the moves of protons away from an intermediate's centre or within the reactants' and products' complexes, and a metal's uptake of water are all taken to be fast.", "barriers_and_rates": "The barrier is the largest rise in free energy along the path, from the separate reactants, their complex, or any intermediate that is reached before that rise's top. B3LYP-D4, with estimated thermal terms, judges which minima off the path are so reached. But where such a minimum seemed deep enough to raise the barrier, and its way in lay within about 30 kJ/mol of that top, ωB97M-V at 25 °C settles it for all methods. Every method's barrier is along the path that is lowest by ωB97M-V, which needn't be its own lowest. Rates are Eyring's, with no tunnelling or recrossing. The continuum is that of pure water at 25 °C at every temperature, which is a rough stand-in for a hot or concentrated bath, and its own entropy is counted in the energy. Bringing molecules together costs a gas's entropy here, so a barrier from the separate reactants probably grows too fast with temperature, by roughly 15 kJ/mol in 100 K, and these rates give no reliable activation energy."}, "known_errors": "These calculations missed their check against measurements, in every method. On 31 measured rates of molecules in water, ωB97M-V's barriers are 13 kJ/mol (17%) off on average, which is over a hundredfold in rate. It orders 49 of 53 clearly different pairs of molecules' rates rightly, but its differences are about as far off as the measured ones are large. Against 19 etch rates of Si, Ge and their compounds, each taken as one site's barrier, it's 27 kJ/mol (30%) off, and orders only 16 of 21 clear pairs rightly, so it doesn't predict selectivities. Its 22 activation energies are 30 kJ/mol (51%) too low on average. No molecule tested an oxidation, fluoride's attack on Si, or any bond of Si or Ge but Si–O, and nothing tested HfO₂, ZrO₂, a low-k film or any III–V compound but AlN. For Si–O bonds, ωB97M-V's barriers are 13 kJ/mol (19%) too high on average for four methylsiloxanes with H₃O⁺ and OH⁻, but 30 (30%) too low against six etch rates of silica. Water's own path also runs in such a bath, so a barrier above water's doesn't mean that this etchant slows the step. In our own tests, three new searches in place of the one, with an earlier and less thorough way of following them up, moved 102 barriers by 4 kJ/mol (6%) on average, 13 of them by over 10, and by at most 26. Converging and vibrating the structures again in a triple-zeta basis on every atom moved 21 smaller cases' barriers by 1.2 kJ/mol (1.4%) on average, and by at most 4. The forces leave out the grid's response. Adding it, on a finer grid, moved 34 structures' free energies by 0.3 kJ/mol on average (0.4% of a typical barrier), and by at most 3.", "separate_reactants": {"about": "The zero of every level is the cluster alone at 1 mol/L, and the etchant together with its waters at 1 mol/L, each in the continuum. Its metal has taken up no more water there, so the other levels include any that it then binds.", "cluster": {"centre": "Si6", "centre's_charge": 2.12, "centre's_neighbours": [{"atoms": "Si6–O5", "group": "O(Al), which leaves", "length_ang": 1.558, "bond_order": 0.91, "charge": -1.07, "hydrogen_bonds_accepted": 0}, {"atoms": "Si6–F7", "group": "F", "length_ang": 1.598, "bond_order": 0.64, "charge": -0.58, "hydrogen_bonds_accepted": 0, "angle_from_the_leaving_atom": 114}, {"atoms": "Si6–F8", "group": "F", "length_ang": 1.596, "bond_order": 0.64, "charge": -0.58, "hydrogen_bonds_accepted": 0, "angle_from_the_leaving_atom": 113}, {"atoms": "Si6–F9", "group": "F", "length_ang": 1.598, "bond_order": 0.64, "charge": -0.58, "hydrogen_bonds_accepted": 0, "angle_from_the_leaving_atom": 114}], "highest_filled_eV": -10.439, "lowest_empty_eV": 0.563}, "etchant_with_its_waters": {"molecules": "H₃O⁺ + 3 H₂O", "highest_filled_eV": -12.24, "imaginary_modes_counted_as_real_per_cm": ["30i"]}}, "mechanism": "associative: the centre takes a new group, and the bond breaks afterwards", "lowest_path_found": [{"point": "the reactants' complex", "molecules": "AlSiH₄O₄F₃ + 4 H₂O", "free_energy_at_25_C_kJ_per_mol": {"ωB97M-V": -14.7, "PBE0-D3(BJ)": -23.0, "r²SCAN-D4": -23.3, "LC-ωPBE-D3(BJ)": -14.1, "ωB97M-V in C-PCM": -30.9}, "energy_without_thermal_terms_by_ωB97M-V_kJ_per_mol": -88.6, "centre": "Si6", "centre's_charge": 2.12, "centre's_neighbours": [{"atoms": "Si6–O5", "group": "O(Al), which leaves", "length_ang": 1.559, "bond_order": 0.89, "charge": -1.06, "hydrogen_bonds_accepted": 0}, {"atoms": "Si6–F7", "group": "F", "length_ang": 1.595, "bond_order": 0.64, "charge": -0.57, "hydrogen_bonds_accepted": 0, "angle_from_the_leaving_atom": 114}, {"atoms": "Si6–F8", "group": "F", "length_ang": 1.594, "bond_order": 0.64, "charge": -0.57, "hydrogen_bonds_accepted": 0, "angle_from_the_leaving_atom": 114}, {"atoms": "Si6–F9", "group": "F", "length_ang": 1.594, "bond_order": 0.65, "charge": -0.57, "hydrogen_bonds_accepted": 0, "angle_from_the_leaving_atom": 112}]}, {"point": "saddle 1", "what": "Between the two ends of its descents, Si6–O11 forms and H20 moves from O11 to O1.", "unstable_mode_per_cm": "601i", "that_mode_mostly_changes": ["O1–H20", "O11–H20"], "free_energy_at_25_C_kJ_per_mol": {"ωB97M-V": 19.9, "PBE0-D3(BJ)": 13.6, "r²SCAN-D4": 9.2, "LC-ωPBE-D3(BJ)": 16.0, "ωB97M-V in C-PCM": 13.3}, "energy_without_thermal_terms_by_ωB97M-V_kJ_per_mol": -49.9, "centre": "Si6", "centre's_charge": 2.02, "centre's_neighbours": [{"atoms": "Si6–O5", "group": "O(Al), which leaves", "length_ang": 1.61, "bond_order": 0.79, "charge": -1.08, "hydrogen_bonds_accepted": 0}, {"atoms": "Si6–F7", "group": "F", "length_ang": 1.681, "bond_order": 0.54, "charge": -0.64, "hydrogen_bonds_accepted": 0, "angle_from_the_leaving_atom": 96}, {"atoms": "Si6–F8", "group": "F", "length_ang": 1.632, "bond_order": 0.59, "charge": -0.6, "hydrogen_bonds_accepted": 0, "angle_from_the_leaving_atom": 121}, {"atoms": "Si6–F9", "group": "F", "length_ang": 1.636, "bond_order": 0.59, "charge": -0.6, "hydrogen_bonds_accepted": 0, "angle_from_the_leaving_atom": 123}, {"atoms": "Si6–O11", "group": "OH₂", "length_ang": 1.906, "bond_order": 0.41, "charge": -0.75, "hydrogen_bonds_accepted": 1, "angle_from_the_leaving_atom": 91}], "other_changing_bonds": [{"atoms": "O1–H20", "length_ang": 1.252, "bond_order": 0.37}, {"atoms": "O11–H20", "length_ang": 1.171, "bond_order": 0.45}]}, {"point": "intermediate 1", "what": "an adduct", "molecules": "AlSiH₈O₆F₃ + 2 H₂O", "free_energy_at_25_C_kJ_per_mol": {"ωB97M-V": -8.9, "PBE0-D3(BJ)": -3.0, "r²SCAN-D4": -12.6, "LC-ωPBE-D3(BJ)": -6.9, "ωB97M-V in C-PCM": -16.6}, "energy_without_thermal_terms_by_ωB97M-V_kJ_per_mol": -104.0, "centre": "Si6", "centre's_charge": 1.98, "centre's_neighbours": [{"atoms": "Si6–O5", "group": "O(Al), which leaves", "length_ang": 1.616, "bond_order": 0.78, "charge": -1.08, "hydrogen_bonds_accepted": 0}, {"atoms": "Si6–F7", "group": "F", "length_ang": 1.751, "bond_order": 0.45, "charge": -0.62, "hydrogen_bonds_accepted": 1, "angle_from_the_leaving_atom": 94}, {"atoms": "Si6–F8", "group": "F", "length_ang": 1.745, "bond_order": 0.47, "charge": -0.62, "hydrogen_bonds_accepted": 1, "angle_from_the_leaving_atom": 94}, {"atoms": "Si6–F9", "group": "F", "length_ang": 1.639, "bond_order": 0.59, "charge": -0.6, "hydrogen_bonds_accepted": 0, "angle_from_the_leaving_atom": 118}, {"atoms": "Si6–O12", "group": "OH", "length_ang": 1.683, "bond_order": 0.67, "charge": -0.88, "hydrogen_bonds_accepted": 1, "angle_from_the_leaving_atom": 122}]}, {"point": "saddle 2", "what": "Between the two ends of its descents, H23 moves from O11 to O5.", "unstable_mode_per_cm": "553i", "that_mode_mostly_changes": ["O11–H23", "O5–H23"], "free_energy_at_25_C_kJ_per_mol": {"ωB97M-V": 17.3, "PBE0-D3(BJ)": 12.8, "r²SCAN-D4": 5.1, "LC-ωPBE-D3(BJ)": 13.8, "ωB97M-V in C-PCM": 19.8}, "energy_without_thermal_terms_by_ωB97M-V_kJ_per_mol": -56.1, "centre": "Si6", "centre's_charge": 2.01, "centre's_neighbours": [{"atoms": "Si6–O5", "group": "OH(Al), which leaves", "length_ang": 1.688, "bond_order": 0.61, "charge": -0.96, "hydrogen_bonds_accepted": 0}, {"atoms": "Si6–F7", "group": "F", "length_ang": 1.698, "bond_order": 0.51, "charge": -0.64, "hydrogen_bonds_accepted": 0, "angle_from_the_leaving_atom": 92}, {"atoms": "Si6–F8", "group": "F", "length_ang": 1.725, "bond_order": 0.47, "charge": -0.62, "hydrogen_bonds_accepted": 1, "angle_from_the_leaving_atom": 90}, {"atoms": "Si6–F9", "group": "F", "length_ang": 1.637, "bond_order": 0.6, "charge": -0.6, "hydrogen_bonds_accepted": 0, "angle_from_the_leaving_atom": 116}, {"atoms": "Si6–O12", "group": "OH", "length_ang": 1.661, "bond_order": 0.73, "charge": -0.91, "hydrogen_bonds_accepted": 0, "angle_from_the_leaving_atom": 121}], "other_changing_bonds": [{"atoms": "O5–H23", "length_ang": 1.192, "bond_order": 0.42}, {"atoms": "O11–H23", "length_ang": 1.228, "bond_order": 0.4}]}, {"point": "intermediate 2", "what": "an adduct", "molecules": "AlSiH₆O₅F₃ + 3 H₂O", "free_energy_at_25_C_kJ_per_mol": {"ωB97M-V": 2.4, "PBE0-D3(BJ)": 1.5, "r²SCAN-D4": -5.0, "LC-ωPBE-D3(BJ)": 2.4, "ωB97M-V in C-PCM": -5.9}, "energy_without_thermal_terms_by_ωB97M-V_kJ_per_mol": -80.7, "centre": "Si6", "centre's_charge": 2.02, "centre's_neighbours": [{"atoms": "Si6–O5", "group": "OH(Al), which leaves", "length_ang": 1.712, "bond_order": 0.57, "charge": -0.88, "hydrogen_bonds_accepted": 0}, {"atoms": "Si6–F7", "group": "F", "length_ang": 1.671, "bond_order": 0.53, "charge": -0.64, "hydrogen_bonds_accepted": 0, "angle_from_the_leaving_atom": 90}, {"atoms": "Si6–F8", "group": "F", "length_ang": 1.727, "bond_order": 0.46, "charge": -0.61, "hydrogen_bonds_accepted": 0, "angle_from_the_leaving_atom": 85}, {"atoms": "Si6–F9", "group": "F", "length_ang": 1.632, "bond_order": 0.6, "charge": -0.6, "hydrogen_bonds_accepted": 0, "angle_from_the_leaving_atom": 117}, {"atoms": "Si6–O12", "group": "OH", "length_ang": 1.651, "bond_order": 0.74, "charge": -0.91, "hydrogen_bonds_accepted": 0, "angle_from_the_leaving_atom": 123}]}, {"point": "saddle 3", "what": "Between the two ends of its descents, Si6–O5 breaks.", "unstable_mode_per_cm": "35i", "that_mode_mostly_changes": ["O5–Si6"], "free_energy_at_25_C_kJ_per_mol": {"ωB97M-V": 28.6, "PBE0-D3(BJ)": 23.7, "r²SCAN-D4": 19.3, "LC-ωPBE-D3(BJ)": 32.1, "ωB97M-V in C-PCM": 11.6}, "energy_without_thermal_terms_by_ωB97M-V_kJ_per_mol": -45.8, "centre": "Si6", "centre's_charge": 2.1, "centre's_neighbours": [{"atoms": "Si6–O5", "group": "OH(Al), which leaves", "length_ang": 2.829, "bond_order": 0.07, "charge": -0.95, "hydrogen_bonds_accepted": 0}, {"atoms": "Si6–F7", "group": "F", "length_ang": 1.59, "bond_order": 0.65, "charge": -0.57, "hydrogen_bonds_accepted": 0, "angle_from_the_leaving_atom": 74}, {"atoms": "Si6–F8", "group": "F", "length_ang": 1.592, "bond_order": 0.64, "charge": -0.57, "hydrogen_bonds_accepted": 0, "angle_from_the_leaving_atom": 73}, {"atoms": "Si6–F9", "group": "F", "length_ang": 1.603, "bond_order": 0.63, "charge": -0.58, "hydrogen_bonds_accepted": 0, "angle_from_the_leaving_atom": 173}, {"atoms": "Si6–O12", "group": "OH", "length_ang": 1.588, "bond_order": 0.85, "charge": -0.93, "hydrogen_bonds_accepted": 1, "angle_from_the_leaving_atom": 81}]}, {"point": "the products' complex", "molecules": "SiH₂O₂F₃⁻ + AlH₆O₄⁺ + 2 H₂O", "free_energy_at_25_C_kJ_per_mol": {"ωB97M-V": 7.1, "PBE0-D3(BJ)": 5.8, "r²SCAN-D4": 1.8, "LC-ωPBE-D3(BJ)": 8.5, "ωB97M-V in C-PCM": 4.5}, "energy_without_thermal_terms_by_ωB97M-V_kJ_per_mol": -80.4, "centre": "Si6", "centre's_charge": 2.01, "centre's_neighbours": [{"atoms": "Si6–O5", "group": "OH(Al), which leaves", "length_ang": 4.445, "bond_order": 0, "charge": -0.98, "hydrogen_bonds_accepted": 0}, {"atoms": "Si6–F7", "group": "F", "length_ang": 1.704, "bond_order": 0.48, "charge": -0.62, "hydrogen_bonds_accepted": 1}, {"atoms": "Si6–F8", "group": "F", "length_ang": 1.635, "bond_order": 0.6, "charge": -0.6, "hydrogen_bonds_accepted": 0}, {"atoms": "Si6–F9", "group": "F", "length_ang": 1.699, "bond_order": 0.52, "charge": -0.65, "hydrogen_bonds_accepted": 0}, {"atoms": "Si6–O12", "group": "OH", "length_ang": 1.68, "bond_order": 0.67, "charge": -0.87, "hydrogen_bonds_accepted": 1}, {"atoms": "Si6–O13", "group": "OH", "length_ang": 1.682, "bond_order": 0.67, "charge": -0.87, "hydrogen_bonds_accepted": 1}]}], "barrier": {"at_25_C_kJ_per_mol": {"ωB97M-V": 43.3, "PBE0-D3(BJ)": 46.7, "r²SCAN-D4": 42.6, "LC-ωPBE-D3(BJ)": 46.2}, "range_over_the_methods_kJ_per_mol": 8.1, "that_range_as_percent_of_ωB97M-V's_barrier": 19, "by_ωB97M-V_it_runs": "from the reactants' complex to saddle 3", "its_parts_by_ωB97M-V_kJ_per_mol": {"energy_in_a_vacuum": 64.1, "the_continuum": -21.2, "zero_point_energy": -4.1, "thermal_enthalpy": -2.8, "minus_T_times_entropy": 7.4}, "the_same_rise_by_the_structures'_B3LYP-D4_kJ_per_mol": 48.8}, "rates": [{"celsius": 25, "barrier_by_ωB97M-V_kJ_per_mol": 43.3, "log10_of_the_rate_per_second_with_1_mol_per_L_of_etchant": {"ωB97M-V": 5.2, "PBE0-D3(BJ)": 4.6, "r²SCAN-D4": 5.3, "LC-ωPBE-D3(BJ)": 4.7, "ωB97M-V in C-PCM": 3.9}}, {"celsius": 80, "barrier_by_ωB97M-V_kJ_per_mol": 44.4, "log10_of_the_rate_per_second_with_1_mol_per_L_of_etchant": {"ωB97M-V": 6.3, "PBE0-D3(BJ)": 5.8, "r²SCAN-D4": 6.4, "LC-ωPBE-D3(BJ)": 5.9, "ωB97M-V in C-PCM": 5.1}}, {"celsius": 160, "barrier_by_ωB97M-V_kJ_per_mol": 59.1, "log10_of_the_rate_per_second_with_1_mol_per_L_of_etchant": {"ωB97M-V": 5.8, "PBE0-D3(BJ)": 6.4, "r²SCAN-D4": 7.0, "LC-ωPBE-D3(BJ)": 5.4, "ωB97M-V in C-PCM": 6.4}}], "net_reaction": {"about": "That bond's reaction with the neutral reagent, between separate molecules in the continuum with no explicit water, each at 1 mol/L but for water, which is pure. Against eight measured equilibria, ωB97M-V's net reactions are 28 kJ/mol (109%) too favourable for the four in which HF replaces a borate's OH, and 6 (47%) off on average for the rest.", "smiles": "O + [OH][Al-]([OH])([OH])[O][Si](F)(F)F >> O[Si](F)(F)F + [OH][Al-]([OH])([OH])[OH]", "free_energy_at_25_C_kJ_per_mol": {"ωB97M-V": 41.5, "PBE0-D3(BJ)": 41.9, "r²SCAN-D4": 41.4, "LC-ωPBE-D3(BJ)": 42.9, "CCSD(T)": 42.7, "ωB97M-V in C-PCM": 47.9}, "energy_without_thermal_terms_by_ωB97M-V_kJ_per_mol": 60.5}, "other_saddles_or_held_points": {"about": "These are the structures' own B3LYP-D4 energies, with no thermal terms, above the reactants' complex. None is on the paths above.", "list": [{"between": ["intermediate 2", "an adduct"], "is_a_saddle": true, "energy_kJ_per_mol": 49.5, "changing_bonds_ang": ["Si–O 2.83"]}, {"between": ["the products' complex", "an adduct"], "is_a_saddle": true, "energy_kJ_per_mol": 59.4, "changing_bonds_ang": ["O–H 1.05", "O–Si 2.53", "O–H 1.46"]}, {"between": ["the products' complex", "an adduct"], "is_a_saddle": true, "energy_kJ_per_mol": 59.5, "changing_bonds_ang": ["O–Si 2.50"]}, {"between": ["an adduct", "a side reaction's product"], "is_a_saddle": true, "energy_kJ_per_mol": 67.5, "changing_bonds_ang": ["Al–O 2.86"]}]}, "starts_in_the_search": 9191, "series": ["SiF₃ bound to a metal through O, in which what changes is the group that leaves", "SiF₃–OAl(OH)₃⁻ with each etchant"], "structures_ang": {"the separate cluster": ["O 0.251 -2.319 -0.936", "Al 0.578 -0.609 -0.702", "O 2.330 -0.507 -0.770", "O -0.281 0.478 -1.791", "O -0.008 -0.087 0.903", "Si -0.920 0.915 1.673", "F -2.454 0.888 1.229", "F -0.944 0.640 3.246", "F -0.482 2.444 1.530", "H -0.675 -2.593 -0.948", "H 2.725 0.372 -0.695", "H -0.120 0.378 -2.739"], "the reactants' complex": ["O 1.798 -1.224 -1.167", "Al 0.320 -0.370 -0.815", "O -1.187 -1.221 -1.077", "O 0.512 0.125 0.926", "O 0.141 1.161 -1.649", "Si -0.639 2.439 -2.081", "F -0.971 3.433 -0.878", "F -2.044 2.140 -2.774", "F 0.170 3.318 -3.135", "O -1.500 1.554 1.715", "O -3.166 0.305 -0.015", "O 2.956 -2.747 0.732", "O 1.431 -1.587 2.632", "H 1.903 -1.623 -2.041", "H -1.258 -2.140 -0.785", "H 0.852 -0.522 1.635", "H -0.234 0.701 1.311", "H 1.972 -1.175 3.324", "H -1.364 2.473 1.435", "H -3.560 0.830 -0.728", "H -2.500 -0.285 -0.457", "H 3.896 -2.516 0.771", "H 2.580 -2.192 -0.004", "H -2.180 1.188 1.087", "H 2.073 -2.060 2.036"], "saddle 1": ["O 1.505 0.580 -0.321", "Al 0.313 0.874 -1.613", "O 0.804 1.747 -3.021", "O -1.015 1.814 -0.772", "O -0.218 -0.728 -2.010", "Si -0.057 -2.269 -1.571", "F -0.921 -2.902 -2.866", "F -1.095 -2.953 -0.514", "F 1.244 -3.174 -1.978", "O -0.573 -1.110 2.220", "O 0.955 -1.746 -0.042", "O -2.026 0.982 1.376", "O 1.264 2.059 1.937", "H 1.462 1.110 0.516", "H 1.082 2.668 -2.934", "H -1.694 2.277 -1.290", "H -1.127 -1.859 2.486", "H -1.498 0.207 1.720", "H -0.061 -1.432 1.443", "H 1.329 -0.637 -0.090", "H 1.676 -2.342 0.213", "H -2.020 1.646 2.082", "H -1.436 1.487 0.127", "H 1.772 1.729 2.694", "H 0.336 1.971 2.208"], "intermediate 1": ["O 2.287 -2.113 -1.032", "Al 1.041 -0.990 -0.525", "O 2.052 0.583 -1.214", "O -0.279 -0.559 -1.794", "O 0.831 -0.169 0.998", "Si 0.307 1.205 1.667", "F 1.329 2.220 0.671", "F -0.779 0.389 2.764", "F 1.111 1.779 2.975", "O -0.025 -2.485 0.097", "O -1.957 -1.826 1.735", "O -0.994 2.067 1.036", "O -1.176 1.840 -1.679", "H 3.063 -1.727 -1.458", "H 1.868 1.381 -0.659", "H -1.123 2.032 -0.708", "H -0.823 -2.279 0.680", "H -0.254 -3.219 -0.494", "H 2.007 0.844 -2.148", "H -2.775 -1.540 1.301", "H -1.580 -1.012 2.140", "H -1.849 1.819 1.419", "H -0.602 2.495 -2.106", "H -0.627 0.408 -1.810", "H -1.050 -1.145 -1.855"], "saddle 2": ["O 2.677 -1.158 -0.169", "Al 0.968 -1.056 -0.386", "O 0.491 -0.031 -1.835", "O 0.218 -2.595 -0.699", "O 0.091 -0.104 0.854", "Si 0.626 0.952 2.056", "F 1.559 -0.267 2.783", "F -0.349 2.202 1.375", "F -0.300 1.037 3.403", "O -0.449 2.283 -1.342", "O -2.244 0.041 0.238", "O 1.955 1.921 1.824", "O -2.450 -2.312 -0.854", "H 3.197 -0.361 0.002", "H 0.922 -0.101 -2.701", "H 0.515 -3.373 -0.207", "H -0.405 2.360 -0.362", "H 0.080 3.019 -1.688", "H 0.139 0.929 -1.691", "H -2.417 -0.841 -0.235", "H -2.364 0.742 -0.424", "H 2.783 1.529 2.139", "H -1.058 0.012 0.557", "H -1.474 -2.513 -0.850", "H -2.713 -2.316 -1.787"], "intermediate 2": ["O 2.472 -1.903 -0.202", "Al 1.102 -0.883 -0.453", "O 1.507 0.701 -1.297", "O -0.062 -1.644 -1.512", "O 0.074 -0.429 0.983", "Si 0.692 0.473 2.301", "F -0.817 0.469 3.019", "F 2.180 0.438 1.425", "F 0.669 2.099 2.163", "O -0.511 1.978 -2.147", "O -2.425 -0.830 0.762", "O 1.379 -0.226 3.629", "O -2.203 -0.125 -1.858", "H 3.166 -1.599 0.399", "H 2.154 1.298 -0.886", "H -2.798 -0.398 -2.572", "H -0.763 2.698 -1.548", "H -1.235 1.302 -2.074", "H 0.709 1.272 -1.644", "H -2.565 -0.537 -0.173", "H -2.931 -0.214 1.313", "H 2.328 -0.406 3.552", "H -0.948 -0.607 0.947", "H -1.437 -0.770 -1.860", "H 0.263 -2.154 -2.266"], "saddle 3": ["O 1.208 0.870 -2.190", "Al -0.029 0.374 -1.062", "O -1.646 1.066 -1.220", "O 0.611 1.006 0.529", "O -0.450 -1.314 -0.970", "Si -2.762 -1.920 0.544", "F -2.899 -2.759 -0.800", "F -1.517 -2.456 1.378", "F -4.002 -2.431 1.421", "O -1.215 0.931 2.411", "O 3.058 0.496 1.182", "O -2.923 -0.344 0.443", "O 3.785 0.670 -1.410", "H 1.097 0.636 -3.122", "H -1.776 2.019 -1.125", "H 1.553 0.785 0.849", "H -1.488 1.801 2.741", "H -0.030 1.008 1.307", "H -1.973 0.604 1.887", "H 3.441 0.494 0.263", "H 3.179 -0.407 1.514", "H -2.459 0.257 -0.265", "H 0.225 -1.967 -0.748", "H 4.159 -0.136 -1.797", "H 2.853 0.719 -1.758"], "the products' complex": ["O -0.167 0.349 1.633", "Al -1.584 0.964 0.652", "O -1.358 0.153 -0.986", "O -2.951 0.298 1.465", "O -1.395 2.637 0.276", "Si 2.274 0.584 -1.166", "F 1.753 -1.019 -0.911", "F 3.657 0.003 -1.816", "F 2.823 2.170 -1.434", "O -0.600 -2.340 -0.693", "O -0.289 -2.197 2.049", "O 2.168 0.845 0.490", "O 0.924 0.831 -2.138", "H -1.069 -2.454 2.566", "H -1.255 -0.847 -0.940", "H -3.843 0.530 1.173", "H 0.320 -2.061 -0.892", "H 0.749 0.531 1.262", "H -0.801 -3.076 -1.292", "H -0.201 -0.642 1.877", "H -0.493 -2.454 1.120", "H -0.554 0.456 -1.513", "H 2.449 1.731 0.767", "H 0.876 1.716 -2.532", "H -1.433 3.293 0.985"]}, "run_times": ["search by a learned potential (OrbMol-v2) plus a model of solvation (25 atoms): 675 s on 32 vCPUs (Intel Xeon).", "convergence of saddles, with the descents to their ends, by B3LYP-D4 in C-PCM water, in PySCF, 8 runs (25 atoms): 348 to 797 s each on 8 vCPUs (AMD EPYC, Intel Xeon).", "relaxation of the lowest candidates by B3LYP-D4 in C-PCM water, in PySCF, 7 runs (25 atoms): 196 to 589 s each on 8 vCPUs (AMD EPYC, Intel Xeon).", "search by a learned potential (OrbMol-v2) plus a model of solvation, 5 runs (12 to 25 atoms): 114 to 2,673 s each on 16 vCPUs (AMD EPYC, Intel Xeon).", "vibrations by B3LYP-D4 in C-PCM water, in PySCF, 9 runs (12 to 25 atoms): 115 to 1,120 s each on 16 vCPUs (AMD EPYC, Intel Xeon).", "def2-TZVPD single points in PySCF, in four functionals in SMD water, and in ωB97M-V also in C-PCM and a vacuum, 17 runs (3 to 25 atoms): 18 to 2,580 s each on 4 vCPUs (AMD EPYC, Intel Xeon).", "relaxation of the lowest candidates by B3LYP-D4 in C-PCM water, in PySCF, 5 runs (3 to 13 atoms): 16 to 365 s each on 4 vCPUs (AMD EPYC).", "vibrations by B3LYP-D4 in C-PCM water, in PySCF, 4 runs (3 to 13 atoms): 7 to 149 s each on 4 vCPUs (AMD EPYC, Intel Xeon).", "search by a learned potential (OrbMol-v2) plus a model of solvation, 3 runs (3 to 9 atoms): 10 to 176 s each on 4 vCPUs (AMD EPYC)."]}